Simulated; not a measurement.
{"formula": "Ca2NiCoN2", "space_group": "P4_2/mnm", "property": "optical response and colour of a metal", "method": {"name": "r²SCAN", "program": "dft", "known_error": "In our tests on 21 metals, its reflectance near 633 nm missed the measured one by 4 percentage points in the median, but by 19 to 28 in copper, TiN and AuAl₂, and in an earlier test by 38 in VN."}, "notes": ["The spectrum is that of independent particles, without local fields or spin–orbit coupling. The free electrons' damping isn't calculated, but taken as 0.1 eV. The transitions between bands are smeared by 0.1 eV, and their lifetimes, which would smooth peaks and dips, are left out.", "A reflectance is a flat surface's at normal incidence, and the colour is that of its mirror reflection in daylight. They and ε are means over polarisations. The film is free-standing and has that mean ε, and the sunlight is AM1.5G. The sphere is far smaller than the wavelength, and a value for a range is a mean over photon energy.", "These are the figures of the magnetic order that is given, and can change much with that order. The plasma energy and colour can be far off if the moments are false.", "The lowest plasmon is taken as the first energy at which ε₁ rises through zero with an ε₂ under 2, or under 5 if that zero is sharp. The strongest peak of energy loss can lie far higher. Over 8 eV ε₁ often grazes zero, so the plasmon can be many eV wide, and another zero could have counted. Its energy hasn't been tested against measurement.", "The remaining notes are on the crystal's structure and ground state.", "r²SCAN can give a metal moments that are too large, or that the real one lacks, and can choose the wrong order."], "caution": "The crystal's structure or ground state is in some doubt; see the notes after the results.", "structure": {"cell": {"a": 5.002, "c": 7.053}, "sites": [["Ca", "4d", 0, 0.5, 0.25], ["Ni", "2a", 0, 0, 0], ["Co", "2b", 0, 0, 0.5], ["N", "4f", 0.2528, 0.2528, 0]], "relaxed_in": "r²SCAN", "starting_structure": "a calculated one, made by putting other elements into a structure from the Materials Project or the Crystallography Open Database and relaxing it with the learned potential PET-OMat"}, "values": {"unscreened_plasma_energy_of_free_electrons_eV": 2.74, "least_unscreened_plasma_energy_over_polarisations_eV": 0.58, "polarisation_of_plasmon_and_onset": "across c", "lowest_plasmon_eV": 10.93, "interband_onset_eV": null, "reflectance_percent": {"450 nm": 34, "550 nm": 42, "633 nm": 45, "650 nm": 45}, "permittivity_at_633_nm": {"ε1": 0.74, "ε2": 12}, "interband_ε2": {"0.5 eV": 24, "0.75 eV": 14, "1 eV": 9.1, "1.25 eV": 7.1, "1.5 eV": 8.3, "2 eV": 11, "3 eV": 6.6, "5 eV": 3.7}, "colour_CIELAB": {"L*": 71, "a*": 0, "b*": 9, "C*": 9}, "sunlight_absorbed_by_an_opaque_piece_percent": 59, "daylight_through_a_10_nm_film_percent": 44, "width_of_hyperbolic_range_eV": 0.15, "absorption_of_a_small_sphere_in_water_um2_per_um3": {"400 to 700 nm": 22, "700 to 1350 nm": 7.6}, "mean_interband_ε2_from_800_to_2500_nm": 11}, "ground_state": {"method": "r²SCAN", "program": "dft", "energy_above_hull_meV_per_atom": 9, "magnetic_order": "ferrimagnetic"}, "notes_on_the_results": {"notes": ["The free electrons' plasma energy is 2.74 eV (3.3 across c and 0.6 along c). The plasmon is given for light polarised across c, where the crystal conducts best. That polarisation's ε₁ first rises through zero at 1.11 eV, but with an ε₂ of 9.8 that is too damped to count as a plasmon. The lowest zero that is sharp, or has little loss, is the plasmon at 10.93 eV. By axis, the lowest plasmons are: none under 8 eV (a zero at 1.11 eV is too damped) across c and 4.48 eV (a zero at 0.83 eV is too damped) along c.", "Up to 8 eV, the mean ε₂ of the transitions between bands has local peaks of 15 at 1.8 eV, 4.8 at 5.5 eV and 3.7 at 7.4 eV. For light polarised across c, the ε₂ of the transitions between bands is already over 1 at 0.3 eV, the lowest energy that is looked at, so no onset is given. A clear window, in which it stays under 1 just above the plasmon, is looked for only where the plasmon lies under 5 eV.", "At 633 nm, by axis, ε is −2.7 + 16i across c and 7.7 + 5.4i along c. Depending on the polarisation, it reflects 53% across c and 28% along c, a contrast of 25 points.", "Between 0.5 and 5 eV, a small sphere of it in water absorbs with its most prominent peak at 4.39 eV, where its cross-section for each volume is 63 μm² per μm³ and ε is −0.81 + 4.2i for the polarisation that absorbs most. The sphere's plasmon needs ε₁ near −3.5 and a small ε₂.", "From 0.3 eV, the lowest energy that is looked at, to 0.45 eV the crystal is hyperbolic: ε₁ is negative for one polarisation and positive for another, and in both larger in size than ε₂. The loss matters least at 0.32 eV, where ε is −80 + 58i across c and 30 + 12i along c. Its upper end is set by the positive ε₁, and just beyond it ε is 25 + 25i along c.", "The remaining notes are on the crystal's structure and ground state.", "Without a U, r²SCAN may turn an insulating nitride with moments into a metal: in our tests HSE06 opened a gap of over 0.3 eV in 12 of 40 such metals."]}, "run_times": {"this_property": ["r²SCAN single point with independent-particle optics (12 atoms, 512 k-points, 163 bands, k·p interpolation between the k-points, spin-polarised): 87 s on 16 vCPUs (AMD EPYC)."]}}